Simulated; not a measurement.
{"case": "Mg in place of Ge at the interface of GaAs on Ge(110)", "method": "The results below are calculated by density functional theory, and not measured. Each follows the name of its functional. The learned potential PET-MAD relaxed 122 starting structures. From its lowest and displacements of the best, r²SCAN in our DFT code (PAW, 500 eV, Gaussian smearing of 0.1 eV) relaxed 20 to 0.02 eV/Å on a shifted 3×2 k-mesh, and gave the listed sites' values on 8×6. The cell keeps the clean superlattice's size. HSE06, also in our DFT code, ran on the whole cell at r²SCAN's structures. Its value is its difference from r²SCAN on 3×2, added to r²SCAN's. Taking that on 2×2 instead moves the energies and shifts that are given by up to 0.01 eV. For 1 of HSE06's sites our DFT code warned that a state with a gap or unpaired electrons might lie lower, which wasn't pursued. Band edges are the bulk crystal's in the same functional, placed in the cell by the potential at its atoms. A site has spin only where a moment is given. Nothing has spin–orbit coupling.", "check_against_measurements": "Eight partition energies, of B, P and As between Si or Ge and SiGe and of Be and Zn at junctions on GaAs and InP, were compared with values worked out from measured concentrations, after scaling to the measured alloy where that differed. r²SCAN had the preferred side right in all eight and missed them by 0.05 eV (root mean square), and HSE06 by 0.07 eV, against 0.12 eV for guessing no preference. Arsenic was tested only against Ge, and the values on Si are means over two ordered alloys, of which that with 25% Ge gave P no preference. No measurement tested the segregation energies to the interface itself, the shifts, the offsets, any interstitial, any other dopant or host, or any other sort of junction.", "numerical_checks": "In 13 cases at such junctions, r²SCAN single points in VASP came within 0.02 eV of our DFT code's for one segregation energy each and any shift, and a finer k-mesh moved those by up to 0.02 eV. A longer search found no lower site for that energy. In eight more, with Li, Na, Cu, Br, Tl, Pb, Sc and Cd, r²SCAN in VASP came within 0.03 eV.", "limits": "This is one ordered interface at 0 K, with one dopant atom in each cell. It has no steps, dislocations, vacancies, clusters or second phases, which can dominate a real sample, and nothing tests whether so much of the dopant would dissolve.", "interface": "Calculated figures here are r²SCAN's, unless another method is named. The cell is a coherent (110) superlattice of 28 Å of Ge and 28 Å of GaAs, in the diamond and zinc-blende structures, at r²SCAN's lattice constant of Ge (a = 5.676 Å). The GaAs is stretched by 0.2% in the plane. Each interface has as many Ge–Ga as Ge–As bonds, and so is neutral. The atoms and the period were relaxed in r²SCAN from the ideal lattice's sites. No intermixed or stepped interface was tried, and there are no dislocations.", "definitions": "The segregation energy is that of the cell with Mg on the lowest site found at the interface, less that with it on the lowest found in one side's interior, both in place of Ge. It is negative where the dopant prefers the interface, which reaches from about 4.0 Å under the boundary to 4.0 Å over it. The boundary is the height at which Ge, below, meets GaAs. The energies in sites count from that lowest site at the interface. Every cell is neutral and has one dopant, so in an interior too the dopants form a sheet. Its carriers can pass to the other side, 1 to 2 nm away, so that reference isn't a bulk crystal's at a set Fermi level. The shift is the rise that the dopant gives to the bands of GaAs against those of Ge, from the electrostatic potential at each side's deep atoms, followed along its slope to the boundary. Only one of the cell's two interfaces is doped. An offset is the edge of GaAs less that of Ge. Mg was also tried as an interstitial, with DFT only where the potential put that near the lowest. Sites that replace different atoms are compared at the chemical potentials that the crystals Ge and GaAs set. It wasn't tried in place of As or Ga, where it may lie lower.", "warnings": ["There is no value at a lower density, so how far the results are from a lone dopant's is untested."], "dopant_density_in_1e14_per_cm2": 1.46, "segregation_energy_eV": {"from the interior of Ge": {"r2SCAN": -0.39, "HSE06": -0.42}}, "band_offset_shift_eV": {"r2SCAN": null, "HSE06": null}, "lowest_site_at_the_interface": {"relaxed_in": "r2SCAN", "place": "the first atomic layer of Ge", "sort": "in place of Ge", "height_over_the_boundary_A": -0.9, "neighbours": "1 As at 2.50 Å and 3 Ge at 2.58 to 2.60 Å", "replaces_atom": 82}, "band_offsets_eV": {"r2SCAN": {"clean": {"valence": -0.52, "conduction": 0.06}}, "HSE06": {"clean": {"valence": -0.56, "conduction": 0.02}}}, "sites": [{"relaxed_in": "r2SCAN", "place": "the interior of Ge", "sort": "in place of Ge", "height_over_the_boundary_A": -15.0, "neighbours": "4 Ge at 2.54 to 2.58 Å", "replaces_atom": 37, "counts_as_the_interface": false, "energy_eV": {"r2SCAN": 0.39, "HSE06": 0.42}}, {"relaxed_in": "r2SCAN", "place": "the fourth atomic layer of Ge", "sort": "in place of Ge", "height_over_the_boundary_A": -7.0, "neighbours": "4 Ge at 2.55 to 2.58 Å", "replaces_atom": 61, "counts_as_the_interface": false, "energy_eV": {"r2SCAN": 0.38}}, {"relaxed_in": "r2SCAN", "place": "the second atomic layer of Ge", "sort": "in place of Ge", "height_over_the_boundary_A": -3.0, "neighbours": "4 Ge at 2.54 to 2.59 Å", "replaces_atom": 76, "counts_as_the_interface": true, "energy_eV": {"r2SCAN": 0.34}, "band_offset_shift_eV": {"r2SCAN": null}}, {"relaxed_in": "r2SCAN", "place": "the second atomic layer of Ge", "sort": "in place of Ge", "height_over_the_boundary_A": -3.0, "neighbours": "4 Ge at 2.51 to 2.58 Å", "replaces_atom": 73, "counts_as_the_interface": true, "energy_eV": {"r2SCAN": 0.52}, "band_offset_shift_eV": {"r2SCAN": null}}, {"relaxed_in": "r2SCAN", "place": "the first atomic layer of Ge", "sort": "in place of Ge", "height_over_the_boundary_A": -1.0, "neighbours": "3 Ge at 2.52 to 2.56 Å and 1 Ga at 2.68 Å", "replaces_atom": 79, "moment_muB": {"r2SCAN": null}, "counts_as_the_interface": true, "energy_eV": {"r2SCAN": null}, "band_offset_shift_eV": {"r2SCAN": null}}, {"relaxed_in": "r2SCAN", "place": "the first atomic layer of Ge", "sort": "in place of Ge", "height_over_the_boundary_A": -0.9, "neighbours": "1 As at 2.50 Å and 3 Ge at 2.58 to 2.60 Å", "replaces_atom": 82, "counts_as_the_interface": true, "energy_eV": {"r2SCAN": 0.0, "HSE06": 0.0}, "band_offset_shift_eV": {"r2SCAN": null, "HSE06": null}}], "change_in_an_electrons_potential_energy": {"about": "In r²SCAN, with the dopant on that lowest site: the median over the other atoms in slices of 4 Å, against the deep atoms of Ge.", "height_over_the_boundary_A": [-26, -22, -18, -14, -10, -6, -2, 2, 6, 10, 14, 18, 22, 26], "eV": [0.0, -0.02, -0.03, -0.02, 0.02, 0.09, 0.22, 0.3, 0.26, 0.2, 0.15, 0.1, 0.06, 0.02]}, "why_null": ["For r²SCAN's shift, HSE06's shift and a shift in sites: the doped cell has a partly filled band or bent bands, so that the shift depends on where it's read.", "For an energy in sites and a shift in sites: a run gave no sound result."], "structures": {"about": "Cartesian positions in Å, both relaxed in r²SCAN. The doped one has the lowest site at the interface, and began from PET-MAD's relaxed structure. Atoms count from 1.", "cell": [[6.9517, 0.0, 0.0], [0.0, 9.8311, 0.0], [0.0, 0.0, 56.123]], "boundary_z": 27.78, "clean": ["Ge 0.019 -0.013 0.738", "Ge 2.336 3.264 0.738", "Ge 4.653 6.541 0.738", "Ge 4.656 8.997 0.683", "Ge 0.021 2.443 0.683", "Ge 2.338 5.720 0.683", "Ge 1.227 8.964 2.706", "Ge 3.544 2.410 2.706", "Ge 5.861 5.687 2.706", "Ge 3.544 -0.049 2.719", "Ge 5.862 3.228 2.719", "Ge 1.227 6.505 2.719", "Ge 4.695 8.970 4.725", "Ge 0.060 2.416 4.725", "Ge 2.377 5.693 4.725", "Ge 0.061 -0.043 4.710", "Ge 2.378 3.234 4.710", "Ge 4.695 6.511 4.710", "Ge 3.538 -0.044 6.728", "Ge 5.855 3.233 6.728", "Ge 1.221 6.511 6.728", "Ge 1.220 8.970 6.718", "Ge 3.537 2.415 6.718", "Ge 5.854 5.692 6.718", "Ge 0.062 -0.043 8.726", "Ge 2.379 3.234 8.726", "Ge 4.696 6.511 8.726", "Ge 4.695 8.970 8.732", "Ge 0.061 2.416 8.732", "Ge 2.378 5.693 8.733", "Ge 1.219 8.970 10.732", "Ge 3.537 2.416 10.732", "Ge 5.854 5.693 10.732", "Ge 3.538 -0.043 10.737", "Ge 5.855 3.234 10.737", "Ge 1.220 6.511 10.737", "Ge 4.695 8.970 12.743", "Ge 0.060 2.416 12.743", "Ge 2.378 5.693 12.743", "Ge 0.061 -0.044 12.738", "Ge 2.379 3.234 12.738", "Ge 4.696 6.511 12.738", "Ge 3.537 -0.043 14.748", "Ge 5.854 3.234 14.748", "Ge 1.220 6.511 14.748", "Ge 1.219 8.970 14.744", "Ge 3.536 2.416 14.744", "Ge 5.853 5.693 14.744", "Ge 0.061 -0.043 16.750", "Ge 2.378 3.234 16.750", "Ge 4.696 6.511 16.750", "Ge 4.695 8.970 16.755", "Ge 0.060 2.416 16.755", "Ge 2.377 5.693 16.755", "Ge 1.218 8.970 18.755", "Ge 3.536 2.416 18.755", "Ge 5.853 5.693 18.755", "Ge 3.537 -0.043 18.761", "Ge 5.854 3.234 18.761", "Ge 1.219 6.511 18.761", "Ge 4.695 8.970 20.769", "Ge 0.060 2.416 20.769", "Ge 2.377 5.693 20.769", "Ge 0.061 -0.043 20.759", "Ge 2.378 3.234 20.759", "Ge 4.696 6.511 20.759", "Ge 3.536 -0.043 22.777", "Ge 5.853 3.234 22.777", "Ge 1.218 6.511 22.777", "Ge 1.218 8.970 22.762", "Ge 3.535 2.416 22.762", "Ge 5.852 5.694 22.762", "Ge 0.068 -0.048 24.769", "Ge 2.385 3.229 24.769", "Ge 4.702 6.506 24.769", "Ge 4.702 8.964 24.782", "Ge 0.067 2.410 24.782", "Ge 2.384 5.687 24.782", "Ge 1.179 8.997 26.805", "Ge 3.496 2.443 26.805", "Ge 5.813 5.721 26.805", "Ge 3.494 -0.013 26.750", "Ge 5.811 3.264 26.750", "Ge 1.176 6.541 26.750", "As 4.599 9.035 28.805", "As -0.036 2.481 28.805", "As 2.282 5.759 28.805", "Ga -0.019 0.012 28.759", "Ga 2.298 3.289 28.759", "Ga 4.615 6.566 28.759", "Ga 3.405 0.049 30.794", "Ga 5.722 3.326 30.794", "Ga 1.087 6.603 30.794", "As 1.091 9.059 30.805", "As 3.408 2.505 30.805", "As 5.725 5.782 30.805", "Ga -0.062 0.042 32.807", "Ga 2.255 3.319 32.807", "Ga 4.572 6.596 32.807", "As 4.573 9.054 32.792", "As -0.061 2.500 32.792", "As 2.256 5.777 32.792", "As 1.098 9.054 34.805", "As 3.415 2.500 34.805", "As 5.732 5.777 34.805", "Ga 3.414 0.042 34.797", "Ga 5.731 3.319 34.797", "Ga 1.097 6.596 34.797", "As 4.574 9.053 36.799", "As -0.061 2.499 36.799", "As 2.257 5.776 36.800", "Ga -0.061 0.042 36.806", "Ga 2.256 3.319 36.806", "Ga 4.573 6.596 36.806", "Ga 3.414 0.042 38.802", "Ga 5.732 3.319 38.802", "Ga 1.097 6.596 38.802", "As 1.098 9.053 38.806", "As 3.416 2.499 38.806", "As 5.733 5.776 38.806", "Ga -0.061 0.042 40.807", "Ga 2.256 3.319 40.807", "Ga 4.573 6.596 40.807", "As 4.574 9.053 40.804", "As -0.060 2.499 40.804", "As 2.257 5.776 40.804", "As 1.098 9.053 42.808", "As 3.416 2.499 42.808", "As 5.733 5.776 42.808", "Ga 3.415 0.042 42.805", "Ga 5.732 3.319 42.805", "Ga 1.097 6.596 42.805", "As 4.574 9.053 44.806", "As -0.060 2.499 44.806", "As 2.257 5.776 44.806", "Ga -0.061 0.042 44.810", "Ga 2.256 3.319 44.810", "Ga 4.573 6.596 44.810", "Ga 3.414 0.042 46.806", "Ga 5.732 3.319 46.806", "Ga 1.097 6.596 46.806", "As 1.098 9.054 46.812", "As 3.415 2.500 46.812", "As 5.733 5.777 46.812", "Ga -0.062 0.042 48.815", "Ga 2.255 3.319 48.815", "Ga 4.573 6.596 48.815", "As 4.574 9.054 48.806", "As -0.061 2.500 48.806", "As 2.257 5.777 48.806", "As 1.098 9.054 50.819", "As 3.415 2.500 50.820", "As 5.732 5.777 50.820", "Ga 3.414 0.043 50.805", "Ga 5.731 3.320 50.805", "Ga 1.097 6.597 50.805", "As 4.567 9.059 52.807", "As -0.068 2.505 52.807", "As 2.250 5.782 52.807", "Ga -0.071 0.049 52.818", "Ga 2.246 3.326 52.818", "Ga 4.564 6.603 52.818", "Ga 3.457 0.012 54.852", "Ga 5.774 3.289 54.852", "Ga 1.140 6.566 54.852", "As 1.124 9.036 54.806", "As 3.441 2.481 54.806", "As 5.758 5.758 54.806"], "doped": ["Ge 0.023 -0.008 0.707", "Ge 2.340 3.269 0.707", "Ge 4.658 6.546 0.707", "Ge 4.662 9.002 0.653", "Ge 0.027 2.448 0.653", "Ge 2.344 5.725 0.654", "Ge 1.228 8.971 2.674", "Ge 3.545 2.416 2.674", "Ge 5.863 5.694 2.674", "Ge 3.544 -0.041 2.684", "Ge 5.862 3.236 2.684", "Ge 1.227 6.513 2.684", "Ge 4.692 8.979 4.689", "Ge 0.057 2.425 4.689", "Ge 2.375 5.702 4.690", "Ge 0.057 -0.033 4.673", "Ge 2.374 3.244 4.673", "Ge 4.691 6.521 4.673", "Ge 3.530 -0.032 6.686", "Ge 5.847 3.245 6.687", "Ge 1.213 6.522 6.688", "Ge 1.213 8.980 6.679", "Ge 3.530 2.426 6.679", "Ge 5.848 5.703 6.680", "Ge 0.050 -0.030 8.681", "Ge 2.367 3.247 8.681", "Ge 4.684 6.524 8.682", "Ge 4.685 8.982 8.687", "Ge 0.050 2.428 8.690", "Ge 2.367 5.705 8.690", "Ge 1.205 8.984 10.686", "Ge 3.523 2.430 10.686", "Ge 5.840 5.706 10.688", "Ge 3.522 -0.028 10.686", "Ge 5.840 3.248 10.690", "Ge 1.205 6.526 10.691", "Ge 4.677 8.985 12.688", "Ge 0.044 2.431 12.694", "Ge 2.360 5.708 12.695", "Ge 0.042 -0.026 12.688", "Ge 2.361 3.251 12.689", "Ge 4.678 6.527 12.691", "Ge 3.514 -0.023 14.685", "Ge 5.835 3.252 14.698", "Ge 1.199 6.530 14.699", "Ge 1.198 8.987 14.692", "Ge 3.517 2.434 14.693", "Ge 5.834 5.709 14.695", "Ge 0.034 -0.022 16.694", "Ge 2.357 3.253 16.698", "Ge 4.672 6.531 16.700", "Ge 4.671 8.987 16.684", "Ge 0.040 2.435 16.702", "Ge 2.356 5.711 16.702", "Ge 1.192 8.987 18.694", "Ge 3.515 2.438 18.701", "Ge 5.832 5.711 18.702", "Ge 3.504 -0.019 18.679", "Ge 5.833 3.255 18.710", "Ge 1.197 6.532 18.711", "Ge 4.669 8.985 20.664", "Ge 0.046 2.437 20.711", "Ge 2.358 5.714 20.714", "Ge 0.024 -0.015 20.696", "Ge 2.363 3.256 20.713", "Ge 4.674 6.531 20.714", "Ge 3.508 -0.020 22.667", "Ge 5.846 3.239 22.734", "Ge 1.200 6.556 22.725", "Ge 1.193 9.004 22.684", "Ge 3.522 2.437 22.712", "Ge 5.852 5.692 22.700", "Ge 0.021 -0.044 24.726", "Ge 2.385 3.284 24.729", "Ge 4.717 6.535 24.720", "Ge 4.667 8.974 24.618", "Ge 0.070 2.422 24.740", "Ge 2.381 5.736 24.719", "Ge 1.095 9.000 26.745", "Ge 3.493 2.532 26.740", "Ge 5.815 5.743 26.781", "Mg 3.566 -0.048 26.832", "Ge 5.815 3.283 26.722", "Ge 1.188 6.570 26.724", "As 4.685 8.989 28.924", "As -0.010 2.473 28.769", "As 2.314 5.794 28.782", "Ga 0.011 -0.011 28.799", "Ga 2.316 3.322 28.730", "Ga 4.675 6.574 28.801", "Ga 3.501 0.024 30.856", "Ga 5.767 3.294 30.788", "Ga 1.126 6.612 30.790", "As 1.185 9.062 30.817", "As 3.449 2.487 30.769", "As 5.784 5.736 30.815", "Ga 0.005 0.025 32.813", "Ga 2.309 3.306 32.781", "Ga 4.626 6.583 32.803", "As 4.646 9.039 32.851", "As -0.005 2.477 32.784", "As 2.309 5.764 32.778", "As 1.163 9.036 34.812", "As 3.466 2.487 34.791", "As 5.787 5.760 34.802", "Ga 3.474 0.030 34.828", "Ga 5.783 3.304 34.786", "Ga 1.152 6.580 34.787", "As 4.632 9.039 36.822", "As -0.008 2.485 36.791", "As 2.309 5.763 36.793", "Ga -0.006 0.028 36.803", "Ga 2.307 3.307 36.791", "Ga 4.625 6.581 36.799", "Ga 3.464 0.031 38.809", "Ga 5.780 3.306 38.790", "Ga 1.146 6.584 38.791", "As 1.150 9.041 38.806", "As 3.464 2.487 38.796", "As 5.782 5.762 38.801", "Ga -0.016 0.031 40.799", "Ga 2.300 3.309 40.793", "Ga 4.618 6.585 40.797", "As 4.621 9.042 40.808", "As -0.015 2.488 40.795", "As 2.302 5.766 40.796", "As 1.140 9.044 42.802", "As 3.456 2.490 42.798", "As 5.774 5.767 42.799", "Ga 3.455 0.034 42.799", "Ga 5.772 3.310 42.791", "Ga 1.138 6.587 42.791", "As 4.611 9.046 44.799", "As -0.024 2.492 44.794", "As 2.293 5.769 44.794", "Ga -0.026 0.035 44.797", "Ga 2.292 3.312 44.794", "Ga 4.609 6.589 44.795", "Ga 3.445 0.037 46.792", "Ga 5.763 3.314 46.788", "Ga 1.128 6.591 46.788", "As 1.130 9.048 46.800", "As 3.447 2.494 46.798", "As 5.764 5.771 46.799", "Ga -0.036 0.039 48.796", "Ga 2.282 3.316 48.795", "Ga 4.599 6.593 48.795", "As 4.601 9.050 48.792", "As -0.034 2.496 48.790", "As 2.284 5.773 48.790", "As 1.120 9.052 50.802", "As 3.437 2.498 50.801", "As 5.755 5.775 50.801", "Ga 3.435 0.041 50.783", "Ga 5.752 3.318 50.782", "Ga 1.118 6.595 50.782", "As 4.584 9.059 52.786", "As -0.050 2.505 52.785", "As 2.267 5.782 52.785", "Ga -0.055 0.050 52.793", "Ga 2.262 3.327 52.792", "Ga 4.580 6.604 52.792", "Ga 3.467 0.015 54.823", "Ga 5.784 3.292 54.823", "Ga 1.150 6.569 54.823", "As 1.135 9.038 54.782", "As 3.452 2.484 54.781", "As 5.770 5.761 54.781"]}, "run_times": ["r²SCAN relaxation in our DFT code, 21 runs (168 to 169 atoms): 237 to 837 s each on 16 vCPUs (AMD EPYC, Intel Xeon).", "search of the dopant's sites with the learned potential PET-MAD (168 atoms): 199 s on 16 vCPUs (Intel Xeon).", "r²SCAN single point in our DFT code, 13 runs (2 to 168 atoms): 6 to 969 s each on 16 vCPUs (AMD EPYC, Intel Xeon).", "r²SCAN single point in our DFT code, 6 runs (168 atoms): 612 to 733 s each on 32 vCPUs (AMD EPYC).", "r²SCAN relaxation in our DFT code (168 atoms): 708 s on 32 vCPUs (AMD EPYC).", "run in our DFT code that needed a larger machine (168 atoms): 1,542 s on 60 vCPUs (Intel Xeon).", "HSE06 single point in our DFT code, 3 runs (168 atoms): 178 to 383 s each on 60 vCPUs (AMD EPYC, Intel Xeon).", "HSE06 single point in our DFT code, 3 runs (168 atoms): 191 to 270 s each on 32 vCPUs (AMD EPYC).", "r²SCAN band edges of a bulk crystal in our DFT code, 4 runs (2 atoms): 4 to 11 s each on 16 vCPUs (AMD EPYC).", "HSE06 band edges of a bulk crystal in our DFT code, 2 runs (2 atoms): 6 to 10 s each on 16 vCPUs (AMD EPYC)."]}